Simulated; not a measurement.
{"property": "hyperfine couplings of a paramagnetic defect, as ESR and ENDOR would see them", "host": "rutile SnO₂", "formula": "SnO2", "defect": "S on a site of O", "symbol": "S_O", "charge": 1, "spin_S": "1/2", "method": "Every coupling is calculated by DFT, and not measured, in the plane-wave PAW program VASP 6.6.1 (a patched build), with the tensors as in Szász, Hornos, Marsman and Gali (Phys. Rev. B 88, 075202). Each is under its method's name: the screened hybrid HSE06; DD-PBE0, an unscreened hybrid with a share of 1/ε∞ = 0.243 of exact exchange (with ε∞ from r²SCAN in our DFT code); the meta-GGA r²SCAN; or the GGA PBEsol. With less exact exchange a trapped carrier tends to spread further. The cell has 120 sites, on r²SCAN's lattice from our DFT code, with the Γ point alone, a cutoff of 400 eV and the PAW files O, S_GW and Sn_d_GW. The starting structure and the spin came from an earlier search over sites, shapes and spins, in r²SCAN and HSE06 in our DFT code. HSE06 relaxed it at that spin, aiming at forces under 0.05 eV/Å. Each method was then made self-consistent at that one structure and spin, from HSE06's orbitals. The contact term includes VASP's perturbative term for the core's polarisation at O, which VASP finds with a GGA's potential in every method. It leaves out the frozen core's polarisation at S and Sn. The calculation is scalar-relativistic, with no spin–orbit coupling, and so has no g shift and no orbital term. It has no vibrations either. Nuclear spins, moments and abundances are from EasySpin's table, after Stone (IAEA INDC(NDS)-0658 and 0650).", "lab_check": "For nuclei other than transition-metal guests' own, the method passed its check against 73 measured couplings of 45 centres: HSE06's median error in a coupling's size was 7%, with 65 within 30%. DD-PBE0's was 7%, r²SCAN's 10% and PBEsol's 19%. HSE06's median error in 16 measured quadrupole couplings' sizes was 8%, and 58 of 71 centres had the point group of their source's model. Signs weren't checked, and many of the measured values were read from abstracts or from others' tables. Another 8 measured centres have no finished calculation.", "known_error": "In tests in HSE06 on a few centres, the largest coupling of the atom with the most spin changed by up to 7% in a cell twice as large (5 centres, in SiC, AlN, Si₃N₄ and HfO₂), by up to 3% with a higher cutoff and finer grids (9 centres), and by under 1% when relaxed further (10). In the first two of those tests, weaker couplings changed by up to 11% and 6%. All of those were at the Γ point. For five more centres in smaller cells of InGaZnO₄, In₂O₃ and ZnO, three of them at a mean-value point, the higher cutoff and finer grids changed none by over 4%. In narrower gaps the spin reaches further, and the errors are larger: for Se⁺ in Si, in PBEsol, 512 sites on a mesh changed the nearest Si's coupling by about 20%, and a weaker one by over a factor of two. Each PAW file was tested on a few small radicals or free ions, against all-electron X2C in PySCF in the same functional, with the coupling's operator by our own code. Each isotope below has VASP's error in a for the worst test with s-like spin, and for the worst with pure p or d spin, whose a comes from polarisation alone, where there was such a test. Those errors are percentages of the all-electron HSE06 value, and a positive one lies on the side away from zero. With p or d spin, much of r²SCAN's and PBEsol's difference from HSE06 in a is this error in the core's treatment, so b and the atoms' spins compare the functionals more fairly. The field gradients weren't tested in that way. Quadrupole couplings of B, Zn, Ga, Ge and In may be somewhat off. Searching 47 defects again, with three times the random moves, found a state that was over 0.1 eV lower at 5 of their 154 stable charges (3%), all in oxides.", "definitions": "Couplings are for H = S·A·I, with the state's whole spin S, and include the sign of the isotope's magnetic moment. The isotropic part a is the contact term. The axial part b is half of the dipolar principal value of largest size, so an axial tensor has a + 2b along its axis and a − b across it. At g = 2, 28.0 MHz splits a line by 1 mT. Vzz is the electric field gradient's principal value of largest size, and η is |Vxx − Vyy|/|Vzz|. In the methods other than HSE06, b and Vzz are from the principal values whose axes lie nearest to HSE06's. An atom's spin is the net spin, in electrons, of all the space that is nearer to it than to any other atom, so a vacancy's is shared among its neighbours. The parts by angular momentum are those within its PAW sphere, which misses much of a diffuse orbital and can take in some of a neighbour's. Places are in Å from the defect's middle. They and the axes are in the Cartesian frame of the primitive cell below. A small v is a vacancy.", "notes": ["In the search this charge was never the lowest, at any Fermi level in the gap, so it would be seen only out of equilibrium, as after light or irradiation.", "A list of an atom's neighbours stops at twelve, so more can lie within its range of lengths."], "structure_in_HSE06": {"in_words": "One S lies on a 3-fold site of O, with 3 Sn at 2.36 to 2.40 Å and 9 O at 2.79 to 2.98 Å.", "atoms_as_element_x_y_z_spin": ["S 0.00 0.00 0.00 0.78", "Sn -1.69 -1.65 0.00 0.00", "Sn 1.15 1.18 -1.74 0.00", "Sn 1.15 1.18 1.74 0.00", "O 1.95 1.99 0.00 0.00"]}, "spin_on_all_atoms_by_element": {"HSE06": {"O": 0.24, "S": 0.78, "Sn": -0.02}, "DD-PBE0": {"O": 0.24, "S": 0.78, "Sn": -0.02}, "r²SCAN": {"O": 0.33, "S": 0.69, "Sn": -0.02}, "PBEsol": {"O": 0.44, "S": 0.58, "Sn": -0.02}}, "isotopes": {"³³S": {"I": "3/2", "γ/2π_MHz/T": 3.272, "Q_barn": -0.0678, "natural_abundance_percent": 0.76, "tests_on_radicals": {"with s-like spin": {"all_electron_a_in_HSE06_MHz": 230, "VASP's_error_percent": {"HSE06": 1, "r²SCAN": -3, "PBEsol": 3}}, "with pure p spin": {"all_electron_a_in_HSE06_MHz": 34.3, "VASP's_error_percent": {"HSE06": -1, "r²SCAN": -18, "PBEsol": 18}}, "VASP's_error_in_b_in_HSE06_percent": 0}}, "¹¹⁹Sn": {"I": "1/2", "γ/2π_MHz/T": -15.966, "natural_abundance_percent": 8.59, "tests_on_radicals": {"with s-like spin": {"all_electron_a_in_HSE06_MHz": -4108, "VASP's_error_percent": {"HSE06": -2, "r²SCAN": -3, "PBEsol": 4}}, "with pure p spin": {"all_electron_a_in_HSE06_MHz": -1134, "VASP's_error_percent": {"HSE06": -9, "r²SCAN": -22, "PBEsol": 8}}, "VASP's_error_in_b_in_HSE06_percent": 0}}, "¹⁷O": {"I": "5/2", "γ/2π_MHz/T": -5.774, "Q_barn": -0.0256, "natural_abundance_percent": 0.038, "tests_on_radicals": {"with s-like spin": {"all_electron_a_in_HSE06_MHz": -275, "VASP's_error_percent": {"HSE06": 3, "r²SCAN": 15, "PBEsol": 6}}, "with pure p spin": {"all_electron_a_in_HSE06_MHz": -58.8, "VASP's_error_percent": {"HSE06": 5, "r²SCAN": 69, "PBEsol": 19}}, "VASP's_error_in_b_in_HSE06_percent": 2}}}, "about_the_shells": "No symmetry was imposed on the runs. The approximate point group has those of the crystal's operations that keep the nearby atoms within 0.07 Å (0.2 Å in a flexible network, if its bonds match), and the main spins and their couplings within 15%, in HSE06 or on a mesh if one was run. Spins and tensors are averaged over it, since the supercell and its k-point often have less symmetry than the defect. Where they split like nuclei by more than that, the group found is too low. A shell is the nuclei of one element that lie about as far from the defect's middle and whose principal values match within about 5% of the largest, by symmetry or by chance. Its values are their mean, and its place, neighbours and axis are those of one of them. Only the defect's own atoms, those with the most spin and the most strongly coupled are given, and none that lies nearly as close to the defect's image in the next cell. The values are for one frozen structure, whose spin can be gathered on fewer atoms than ESR finds. A real centre that hops or tunnels between like distortions shows their average, and one on another of the host's sites may differ.", "approximate_point_group": "C2v", "shells": [{"nucleus": "³³S", "count": 1, "role": "the defect's own and the one with the most spin in HSE06", "place_Å": "0.00 0.00 0.00", "neighbours": "3 Sn at 2.36 to 2.40 Å", "spin_on_each_atom": {"HSE06": 0.778, "DD-PBE0": 0.776, "r²SCAN": 0.693, "PBEsol": 0.578}, "spin_in_its_sphere_in_HSE06": {"s": 0.018, "p": 0.495, "d": -0.001}, "isotropic_a_MHz": {"HSE06": 31.4, "DD-PBE0": 29.3, "r²SCAN": 60.8, "PBEsol": 23.5}, "axial_b_MHz": {"HSE06": 78.9, "DD-PBE0": 78.8, "r²SCAN": 70.0, "PBEsol": 59.3}, "principal_values_in_HSE06_MHz": [189, -47.7, -47.2], "axis_of_b_in_HSE06": "0.71 -0.71 0.00", "quadrupole_coupling_eQVzz/h_MHz": {"HSE06": -32.4, "DD-PBE0": -32.4, "r²SCAN": -25.9, "PBEsol": -17.2}, "η_in_HSE06": 0.16}, {"nucleus": "¹¹⁹Sn", "count": 2, "place_Å": "1.15 1.18 -1.74", "from_the_nearest_atom_with_the_most_spin_Å": 2.4, "neighbours": "5 O at 1.96 to 2.10 Å and 1 S at 2.40 Å", "spin_on_each_atom": {"HSE06": -0.005, "DD-PBE0": -0.005, "r²SCAN": -0.006, "PBEsol": -0.003}, "spin_in_its_sphere_in_HSE06": {"s": -0.003, "p": -0.005, "d": -0.002, "f": 0.001}, "isotropic_a_MHz": {"HSE06": 131, "DD-PBE0": 130, "r²SCAN": 126, "PBEsol": 123}, "axial_b_MHz": {"HSE06": 5.44, "DD-PBE0": 5.41, "r²SCAN": 5.54, "PBEsol": 3.4}, "principal_values_in_HSE06_MHz": [142, 129, 122], "axis_of_b_in_HSE06": "-0.55 -0.55 0.63"}, {"nucleus": "¹¹⁹Sn", "count": 1, "place_Å": "-1.69 -1.66 0.00", "from_the_nearest_atom_with_the_most_spin_Å": 2.36, "neighbours": "5 O at 1.91 to 2.08 Å and 1 S at 2.36 Å", "spin_on_each_atom": {"HSE06": -0.005, "DD-PBE0": -0.005, "r²SCAN": -0.006, "PBEsol": -0.004}, "spin_in_its_sphere_in_HSE06": {"s": -0.003, "p": -0.005, "d": -0.003, "f": 0.001}, "isotropic_a_MHz": {"HSE06": 110, "DD-PBE0": 109, "r²SCAN": 103, "PBEsol": 106}, "axial_b_MHz": {"HSE06": 3.96, "DD-PBE0": 3.93, "r²SCAN": 3.83, "PBEsol": 2.15}, "principal_values_in_HSE06_MHz": [118, 108, 105], "axis_of_b_in_HSE06": "0.71 0.71 0.00"}, {"nucleus": "¹⁷O", "count": 4, "place_Å": "-0.45 2.47 -1.60", "from_the_nearest_atom_with_the_most_spin_Å": 2.98, "neighbours": "3 Sn at 2.06 to 2.08 Å", "spin_on_each_atom": {"HSE06": 0.03, "DD-PBE0": 0.031, "r²SCAN": 0.038, "PBEsol": 0.044}, "spin_in_its_sphere_in_HSE06": {"s": 0.001, "p": 0.025}, "isotropic_a_MHz": {"HSE06": -5.99, "DD-PBE0": -5.88, "r²SCAN": -7.28, "PBEsol": -3.94}, "core's_part_of_a_in_HSE06_MHz": 4.15, "axial_b_MHz": {"HSE06": -5.29, "DD-PBE0": -5.3, "r²SCAN": -6.48, "PBEsol": -6.86}, "principal_values_in_HSE06_MHz": [-16.6, -0.84, -0.55], "axis_of_b_in_HSE06": "0.13 0.87 -0.47", "quadrupole_coupling_eQVzz/h_MHz": {"HSE06": 6.35, "DD-PBE0": 6.32, "r²SCAN": 5.93, "PBEsol": 5.9}, "η_in_HSE06": 0.19}, {"nucleus": "¹¹⁹Sn", "count": 2, "place_Å": "-1.40 -1.37 3.19", "from_the_nearest_atom_with_the_most_spin_Å": 3.75, "neighbours": "6 O at 2.06 to 2.10 Å", "spin_on_each_atom": {"HSE06": -0.001, "DD-PBE0": 0.0, "r²SCAN": -0.001, "PBEsol": -0.001}, "isotropic_a_MHz": {"HSE06": 15.9, "DD-PBE0": 15.9, "r²SCAN": 22.4, "PBEsol": 23.2}, "axial_b_MHz": {"HSE06": -0.3, "DD-PBE0": -0.3, "r²SCAN": -0.29, "PBEsol": -0.22}, "principal_values_in_HSE06_MHz": [16.4, 15.9, 15.2], "axis_of_b_in_HSE06": "-0.49 -0.49 0.73"}, {"nucleus": "¹¹⁹Sn", "count": 4, "place_Å": "-1.45 3.35 3.20", "from_the_nearest_atom_with_the_most_spin_Å": 4.85, "neighbours": "6 O at 2.04 to 2.08 Å", "spin_on_each_atom": {"HSE06": 0.0, "DD-PBE0": 0.0, "r²SCAN": 0.0, "PBEsol": 0.0}, "spin_in_its_sphere_in_HSE06": {"d": 0.001}, "isotropic_a_MHz": {"HSE06": 11.7, "DD-PBE0": 11.8, "r²SCAN": 16.7, "PBEsol": 12.5}, "axial_b_MHz": {"HSE06": -1.38, "DD-PBE0": -1.39, "r²SCAN": -1.31, "PBEsol": -1.24}, "principal_values_in_HSE06_MHz": [13.1, 13.0, 8.96], "axis_of_b_in_HSE06": "-0.54 0.45 0.71"}, {"nucleus": "¹⁷O", "count": 4, "place_Å": "-0.55 -2.36 1.59", "from_the_nearest_atom_with_the_most_spin_Å": 2.9, "neighbours": "3 Sn at 2.07 to 2.08 Å", "spin_on_each_atom": {"HSE06": 0.022, "DD-PBE0": 0.022, "r²SCAN": 0.03, "PBEsol": 0.037}, "spin_in_its_sphere_in_HSE06": {"s": 0.001, "p": 0.019}, "isotropic_a_MHz": {"HSE06": -3.21, "DD-PBE0": -3.09, "r²SCAN": -4.28, "PBEsol": -2.16}, "core's_part_of_a_in_HSE06_MHz": 3.19, "axial_b_MHz": {"HSE06": -4.19, "DD-PBE0": -4.2, "r²SCAN": -5.54, "PBEsol": -6.17}, "principal_values_in_HSE06_MHz": [-11.6, 1.19, 0.77], "axis_of_b_in_HSE06": "0.45 0.75 -0.48", "quadrupole_coupling_eQVzz/h_MHz": {"HSE06": 6.24, "DD-PBE0": 6.22, "r²SCAN": 5.83, "PBEsol": 5.83}, "η_in_HSE06": 0.05}, {"nucleus": "¹¹⁹Sn", "count": 1, "place_Å": "3.41 3.44 0.00", "from_the_nearest_atom_with_the_most_spin_Å": 4.84, "neighbours": "6 O at 2.03 to 2.07 Å", "spin_on_each_atom": {"HSE06": 0.0, "DD-PBE0": 0.0, "r²SCAN": -0.001, "PBEsol": 0.0}, "isotropic_a_MHz": {"HSE06": 10.9, "DD-PBE0": 11.2, "r²SCAN": 16.2, "PBEsol": 16.5}, "axial_b_MHz": {"HSE06": 0.31, "DD-PBE0": 0.3, "r²SCAN": 0.39, "PBEsol": 0.25}, "principal_values_in_HSE06_MHz": [11.5, 10.6, 10.6], "axis_of_b_in_HSE06": "0.71 0.71 0.00"}], "agreement_between_methods": {"about": "Each is against HSE06. The overlap is 1 − Σ|s − s′|/Σ(|s| + |s′|) over all atoms, and is 1 where their spins are the same. The counts and the mean are over the shells above that have a principal value of 5 MHz or more in HSE06, and the mean is of the changes' sizes, in the principal value whose axis lies nearest to that of HSE06's largest. DD-PBE0 has nearly HSE06's share of exact exchange in this host, so their agreement is little test.", "DD-PBE0": {"overlap_of_the_atoms'_spins": 1.0, "shells_with_the_same_sign_of_a": "8 of 8", "same_strongest_shell": true, "mean_change_in_the_largest_principal_value_percent": 1}, "r²SCAN": {"overlap_of_the_atoms'_spins": 0.91, "shells_with_the_same_sign_of_a": "8 of 8", "same_strongest_shell": true, "mean_change_in_the_largest_principal_value_percent": 24}, "PBEsol": {"overlap_of_the_atoms'_spins": 0.8, "shells_with_the_same_sign_of_a": "8 of 8", "same_strongest_shell": true, "mean_change_in_the_largest_principal_value_percent": 21}}, "host_crystal": {"space_group": "P4_2/mnm", "primitive_cell_Å": ["0.0000 0.0000 3.2007", "4.7596 0.0000 0.0000", "0.0000 4.7596 0.0000"], "supercell_matrix": [[-2, 2, -1], [2, -1, -2], [-2, -2, 1]], "nearest_image_Å": 12.4}, "run_times": ["a rough start in PBEsol or PBEsol+U, an HSE06 relaxation, and the couplings in HSE06 and then in the three other methods, in VASP (120 atoms): 3,302 s on 16 vCPUs (Intel Xeon)."]}